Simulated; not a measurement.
{"title": "Selective deposition: H₂ [hydrogen] on what Ru(acac)₂(CO)₂ [bis(acetylacetonato)dicarbonylruthenium] leaves on amorphous TiO₂ with 4.1 OH per nm²", "notation": "A star marks what is bound to the surface. acac is acetylacetonato and CO is carbonyl. Where an atom is called the face's, it may be the fragment's.", "series": [{"series": "Selective deposition: H₂ [hydrogen] on what Ru(acac)₂(CO)₂ [bis(acetylacetonato)dicarbonylruthenium] leaves on each surface", "what_changes": "the surface"}, {"series": "Selective deposition: H₂ [hydrogen] on what each precursor leaves on amorphous TiO₂ with 4.1 OH per nm²", "what_changes": "the precursor"}, {"series": "Selective deposition: each co-reactant on what Ru(acac)₂(CO)₂ [bis(acetylacetonato)dicarbonylruthenium] leaves on amorphous TiO₂ with 4.1 OH per nm²", "what_changes": "the co-reactant"}], "method": {"slab": "The slab is a free film of fixed area, which a learned potential quenched from the melt and r²SCAN+rVV10 relaxed. Its lower part is held, and its back is bare. r²SCAN+rVV10 chose the places of three split water molecules on top, and found none of the potential's annealed forms lower. It carries the product of the fastest first reaction that was found, Ru(acac)₂(CO)₂ → Ru(acac)₂(CO)* + CO. For this record DFT relaxed all but the 47 held atoms of the slab's 148 (RuTi₃₆C₁₁H₂₀O₈₀), in a periodic cell of 13.00 by 13.00 Å at 120° (1.46 nm²) that is 30 Å high.", "dft": "Plane-wave PAW DFT, with a cutoff of 540 eV (around which the plane waves fade out), the Γ point alone, Gaussian smearing of 0.01 eV and a dipole correction. Each gas is one molecule in a box, at the same cutoff. Structures were converged on r²SCAN+rVV10's own forces, to 0.03 eV/Å unless a doubt says otherwise, by our optimiser, in which a learned potential only chooses the next point. Each energy is then a single point with a search for lower electronic states, magnetic ones included. The values in HSE06-D3(BJ), optB88-vdW and rev-vdW-DF2 are such single points on r²SCAN+rVV10's structures, and not those methods' own minima or saddles. ωB97M-V was run only where r²SCAN+rVV10 gives the slab a gap of over 1.2 eV in all the states concerned.", "search_for_poses": "The bound state is the lowest unreacted one that the searches for reactions met, so only places near the reacting sites were tried.", "search_for_reactions": "The sorts of reaction were chosen by rule, from the molecule's groups and the face's sites. Each was searched with the potential PET-MAD (PET-MAD-S 1.6, learned from r²SCAN without spin), with D3(BJ) added, from many docked starts at a few sites of each kind, by climbing from half-made bonds and by driving them. A second search with a learned potential proposed further paths. DFT followed the likeliest paths of the likeliest sorts, going by their tops and by how firmly their products are held. A product is its own path's, and a lower one may lie at another site. A saddle has a negative curvature in DFT, and was followed down on both sides. No barrier was searched for between the gas, the bound state and a path's own start. A lower path, or another reaction altogether, may exist.", "warnings": "The optimiser's points go through the program's interface for dynamics, which can warn of a trajectory's energy whenever the search jumps to an unrelated structure. A real change of electronic state at a given structure shows against its single point, and is then listed as a doubt.", "states": "All of these are r²SCAN+rVV10's, unless a key names another method. An atom's number is its place in the cell, and a bonded neighbour is any atom within about 1.3 times the sum of the covalent radii, which at a saddle can be a mere contact. Energies count from the surface before the step, with any arriving gas far away. An imaginary wavenumber is from DFT's curvature along a direction that the optimiser's model gave, so its size is a lower limit. A slab's gap and edges are those of the whole thin slab at its k-points, surface states and underside included, so they aren't the material's own. Where a molecule has no bound empty level, its LUMO is a state of its box. The dipole is the whole cell's, and is positive where its positive end is on top. Lists of vibrations hold the other atoms still, and so can give a smaller imaginary one. Positions are those of the molecule and the atoms that hold it, with the vacuum along +z."}, "known_errors": ["This method's transition states missed our check against measurements: r²SCAN+rVV10 put 18 of 19, mostly of small molecules on silicon and metals, lower against the gas than experiments do, and was off by 0.38 eV on average (76% of their mean size, or 3.7 decades in a rate at 250 °C), and rev-vdW-DF2 by 0.30 eV (59%). A second check judged r²SCAN+rVV10's mean errors by pass marks that we fixed beforehand. Its measurements are mostly of small molecules, and its desorptions mostly of weakly bound ones, near 200 K. The 55 free-energy barriers to desorption from metals were 22% off, mostly too high, which passes, but is no better than guessing one value for all (rev-vdW-DF2 was 30% off, mostly too low, and misses). Without Au and Ag r²SCAN+rVV10's error is 32%, which would miss. The 31 on bare oxides and graphite were 18% off, which passes (rev-vdW-DF2 was 29% off, and misses). The 20 prefactors of desorption were 1.5 decades off, mostly too high, which only just passes, but is no better than guessing one value for all. The 16 free-energy barriers to a first reaction on metals were 26% off, mostly too low, which misses (rev-vdW-DF2 was 26% off, mostly too low, and misses). The 14 free-energy barriers to a layer's decomposition on metals were 51% off, mostly too high, which misses, and is no better than guessing one value for all (rev-vdW-DF2 was 50% off, and misses). The worst was four times too high, in a perfect layer that left its fragments no free site, and 3 more layers gave no value. The 10 chances that a precursor reacts at a collision were 4.2 decades off, too high in 8, which misses, and is no better than guessing one value for all (rev-vdW-DF2 was 4.0 decades off, too high in 8, and misses). About half of those references are our estimates from the dose that saturates a face, whereas the calculation is for its best site. The 12 chances that H₂ or CH₄ reacts at a collision with a metal were 1.6 decades off, too high in 12, which passes (rev-vdW-DF2 was 1.0 decades off, too high in 10, and passes). The 43 full layers' densities were 27% off, which misses. On metals the outcome was right for 42 of 43 molecules that react on heating, and 18 of 27 that leave whole, which misses. Another 5 of its slowest cases hadn't ended. No rate was checked for a precursor of Mo, Ru or Hf, on a native oxide, or for any precursor on a layer.", "In r²SCAN+rVV10, 39 bound states moved by 0.02 eV on average (1% of the binding), and by 0.2 eV at most. The tops of 34 fastest reactions moved by 0.11 eV (11% of the barrier): four were lower by 0.1 to 0.5 eV, and three were higher, the worst by 0.8 and 1.2 eV. Once a slower reaction's top fell by 0.5 eV, which made it the fastest. Both searches share their potentials and their rules for sites, so they can miss the same path.", "Outside the rates, energies are electronic ones, extrapolated to no smearing, with no zero-point, thermal or entropy terms and no spin–orbit coupling. They hold for this slab and coverage, and the slab's size wasn't varied for this case.", "The face is one ideal slab, without steps, defects or impurities other than any that its description names, and it carries one such molecule in each cell.", "These are calculated steps on ideal slabs, and no forecast of whether or where a film grows, even where the methods agree. A rule that we built on such steps called 22 of 50 published cases of selective deposition rightly (44%), where always saying “no selectivity” gets 25."], "binding": {"value": {"quantity": "adsorption energy, which is negative where it binds. With its sign turned it's the barrier to desorption, if none lies in the way of adsorption", "eV": {"r²SCAN+rVV10": -0.09, "HSE06-D3(BJ)": -0.1, "optB88-vdW": -0.11, "rev-vdW-DF2": -0.08}, "agreement": "The slab's 4 methods with dispersion agree on the sign, and span 0.03 eV, about a value near zero."}, "held_by": "no bond or hydrogen bond, going by distances", "shortest_distances_Å": {"its H to the face's H": 2.25}, "states": {"the surface alone": {"bonded_neighbours_Å": {"H110": "O109 0.97"}, "bader_charges_e": {"H110": 0.61}, "gap_eV": {"r²SCAN+rVV10": 1.14, "HSE06-D3(BJ)": 2.5}, "band_edges_from_the_vacuum_eV": {"r²SCAN+rVV10": {"highest_filled": -4.92, "lowest_empty": -3.78}, "HSE06-D3(BJ)": {"highest_filled": -5.83, "lowest_empty": -3.33}}, "dipole_e_Å": 0.99}, "the free molecule": {"bonded_neighbours_Å": {"H149": "H150 0.74", "H150": "H149 0.74"}, "bader_charges_e": {"H149": 0.0, "H150": 0.0}, "homo_lumo_gap_eV": {"r²SCAN+rVV10": 10.91, "HSE06-D3(BJ)": 11.49}}, "the bound molecule": {"bonded_neighbours_Å": {"H110": "O109 0.97", "H149": "H150 0.74", "H150": "H149 0.74"}, "bader_charges_e": {"H110": 0.61, "H149": 0.02, "H150": -0.02, "sum over the atoms from the gas": 0.01}, "gap_eV": {"r²SCAN+rVV10": 1.13, "HSE06-D3(BJ)": 2.49}, "dipole_e_Å": 1.0}}, "vibrations": {"method": "r²SCAN+rVV10, harmonic, with imaginary wavenumbers written as negative", "moving_atoms": "H2", "zero_point_energy_less_the_reactants_eV": 0.07, "wavenumbers_per_cm": [4374, 355, 230, 219, 177, 125]}, "positions_Å": "O109 -1.47 17.79 17.62; H110 -1.06 16.91 17.52; H149 -0.81 14.78 18.20; H150 -1.05 15.05 18.86"}, "reactions": [{"sort": "transfer of its hydrogen to the fragment's acac", "equation": "Ru(acac)₂(CO)* + H₂ → RuH(acac)(CO)* + Hacac", "reacting_bonds": {"where_the_path's_search_began": "at the grafted Ru, with the molecule's hydrogen going straight to the acac", "bonds_to_form": ["H150–O121", "Ru118–H149"], "bonds_to_break": ["H149–H150"], "bonds_free_to_break_or_stay": ["Ti100–O121", "Ru118–O121", "Ti28–O125", "Ru118–O125"]}, "outcome": "One saddle was found on the path.", "values": [{"quantity": "barrier, from the bound molecule to the highest saddle", "eV": {"r²SCAN+rVV10": 0.88, "HSE06-D3(BJ)": 0.86, "optB88-vdW": 0.99, "rev-vdW-DF2": 0.9}, "agreement": "The slab's 4 methods with dispersion span 0.13 eV, or 15% of r²SCAN+rVV10's value."}, {"quantity": "energy of the highest saddle, from the reactants apart", "eV": {"r²SCAN+rVV10": 0.79, "HSE06-D3(BJ)": 0.76, "optB88-vdW": 0.89, "rev-vdW-DF2": 0.82}, "agreement": "The slab's 4 methods with dispersion agree on the sign, and span 0.13 eV, or 16% of r²SCAN+rVV10's value."}, {"quantity": "reaction energy with all the products on the surface, from the reactants apart", "eV": {"r²SCAN+rVV10": 0.75, "HSE06-D3(BJ)": 0.72, "optB88-vdW": 0.84, "rev-vdW-DF2": 0.76}, "agreement": "The slab's 4 methods with dispersion agree on the sign, and span 0.12 eV, or 16% of r²SCAN+rVV10's value."}, {"quantity": "reaction energy with the by-product in the gas, from the reactants apart", "eV": {"r²SCAN+rVV10": 1.32, "HSE06-D3(BJ)": 1.2, "optB88-vdW": 1.43, "rev-vdW-DF2": 1.07}, "agreement": "The slab's 4 methods with dispersion agree on the sign, and span 0.36 eV, or 27% of r²SCAN+rVV10's value."}, {"quantity": "desorption energy of the by-product, which includes the surface's relaxation afterwards, with no barrier searched for", "eV": {"r²SCAN+rVV10": 0.56, "HSE06-D3(BJ)": 0.47, "optB88-vdW": 0.59, "rev-vdW-DF2": 0.31}, "agreement": "The slab's 4 methods with dispersion agree on the sign, and span 0.28 eV, or 50% of r²SCAN+rVV10's value."}], "states": [{"state": "the path's start", "is": "a minimum", "energy_eV": 0.29, "lengths_Å": {"H150–O121": 2.44, "Ru118–H149": 1.72, "H149–H150": 0.84, "Ti100–O121": 2.01, "Ru118–O121": 3.38, "Ti28–O125": 2.36, "Ru118–O125": 2.2}, "other_bonds_since_the_reactants": "Ru118–H150 formed, and O102–Ru118 parted"}, {"state": "the saddle", "is": "a saddle", "energy_eV": 0.79, "lengths_Å": {"H150–O121": 1.17, "Ru118–H149": 1.64, "H149–H150": 1.12, "Ti100–O121": 2.23, "Ru118–O121": 3.03, "Ti28–O125": 2.22, "Ru118–O125": 2.16}, "angles_deg": {"H149–H150–O121": 162, "Ti100–O121–H150": 102, "Ru118–O121–H150": 24, "H150–H149–Ru118": 92, "O121–Ru118–H149": 47, "O125–Ru118–H149": 100}, "imaginary_wavenumber_per_cm": 431, "bonded_neighbours_Å": {"Ti28": "O89 1.77, O38 1.86, O14 1.95, O102 2.03, O112 2.12, O125 2.22", "Ti100": "O11 1.81, O89 1.88, O115 1.91, O71 1.92, O50 2.12, O121 2.23", "Ru118": "H149 1.64, H150 2.01, C147 1.82, O139 2.02, O135 2.09, O115 2.13, O125 2.16", "O121": "H150 1.17, C120 1.33, Ti100 2.23", "O125": "C123 1.30, Ru118 2.16, Ti28 2.22", "H149": "Ru118 1.64", "H150": "O121 1.17, Ru118 2.01"}, "bader_charges_e": {"Ti28": 2.35, "Ti100": 2.37, "Ru118": 1.24, "O121": -1.2, "O125": -1.23, "H149": -0.24, "H150": 0.46}, "gap_eV": {"r²SCAN+rVV10": 1.02, "HSE06-D3(BJ)": 2.2}, "dipole_e_Å": 0.47, "other_bonds_since_the_reactants": "O102–Ru118 parted"}, {"state": "the path's end", "is": "a minimum", "energy_eV": 0.75, "lengths_Å": {"H150–O121": 1.01, "Ru118–H149": 1.61, "H149–H150": 1.48, "Ti100–O121": 2.28, "Ru118–O121": 3.15, "Ti28–O125": 2.18, "Ru118–O125": 2.1}, "bonded_neighbours_Å": {"Ti28": "O89 1.78, O38 1.85, O14 1.96, O102 2.03, O112 2.12, O125 2.18", "Ti100": "O11 1.80, O89 1.87, O115 1.90, O71 1.92, O50 2.10, O121 2.28", "Ru118": "H149 1.61, C147 1.82, C123 2.35, O139 2.03, O125 2.10, O135 2.12, O115 2.15", "O121": "H150 1.01, C120 1.37, Ti100 2.28", "O125": "C123 1.32, Ru118 2.10, Ti28 2.18", "H149": "Ru118 1.61", "H150": "O121 1.01"}, "bader_charges_e": {"Ti28": 2.36, "Ti100": 2.36, "Ru118": 1.23, "O121": -1.21, "O125": -1.19, "H149": -0.21, "H150": 0.58}, "gap_eV": {"r²SCAN+rVV10": 1.21, "HSE06-D3(BJ)": 2.32}, "dipole_e_Å": 0.46, "other_bonds_since_the_reactants": "Ru118–C123 formed, and O102–Ru118 parted"}, {"state": "the surface after the step", "is": "a minimum", "lengths_Å": {"Ru118–H149": 1.64}, "bonded_neighbours_Å": {"Ti28": "O89 1.80, O38 1.82, O14 2.03, O112 2.09, O102 2.12, H149 2.10", "Ti100": "O11 1.78, O89 1.85, O71 1.87, O115 1.89, O50 2.12", "Ru118": "H149 1.64, C147 1.81, O139 2.02, O135 2.08, O102 2.12, O115 2.17", "H149": "Ru118 1.64, Ti28 2.10"}, "bader_charges_e": {"Ti28": 2.26, "Ti100": 2.33, "Ru118": 1.18, "H149": -0.3}, "gap_eV": {"r²SCAN+rVV10": 1.15, "HSE06-D3(BJ)": 2.18}, "band_edges_from_the_vacuum_eV": {"r²SCAN+rVV10": {"highest_filled": -5.74, "lowest_empty": -4.59}, "HSE06-D3(BJ)": {"highest_filled": -6.38, "lowest_empty": -4.2}}, "dipole_e_Å": 0.34, "other_bonds_since_the_reactants": "Ti28–H149 formed"}, {"state": "the leaving gas", "is": "a molecule of C₅H₈O₂", "lengths_Å": {"H150–O121": 1.04}, "bonded_neighbours_Å": {"O121": "H150 1.04, C120 1.31", "O125": "C123 1.25", "H150": "O121 1.04"}, "bader_charges_e": {"O121": -1.2, "O125": -1.2, "H150": 0.65}, "homo_lumo_gap_eV": {"r²SCAN+rVV10": 4.03, "HSE06-D3(BJ)": 4.89}}], "vibrations_at_its_top": {"method": "r²SCAN+rVV10, harmonic, with imaginary wavenumbers written as negative", "moving_atoms": "C5H9O2", "zero_point_energy_less_the_reactants_eV": 0.13, "wavenumbers_per_cm": [3190, 3158, 3141, 3099, 3075, 3016, 3014, 1950, 1618, 1503, 1483, 1469, 1459, 1453, 1428, 1390, 1380, 1374, 1286, 1248, 1194, 1046, 1038, 1025, 1015, 984, 925, 922, 826, 757, 658, 636, 580, 506, 434, 401, 383, 269, 242, 220, 202, 187, 163, 148, 123, 94, 78, -397]}, "positions_Å": {"the saddle": "O11 -1.18 9.01 13.85; O14 3.46 10.57 14.15; Ti28 2.56 10.04 15.79; O38 3.97 9.02 16.44; O50 0.49 6.80 13.85; O71 -1.72 6.87 15.51; O89 1.39 8.90 15.11; Ti100 -0.34 8.18 15.22; O102 1.32 11.64 15.63; O112 3.37 11.70 16.84; O115 -0.99 9.41 16.53; Ru118 -0.44 9.63 18.57; C119 2.00 5.38 17.16; C120 1.60 6.75 17.55; O121 0.44 7.16 17.05; C122 2.28 7.53 18.44; C123 2.10 8.93 18.64; C124 2.86 9.59 19.74; O125 1.56 9.71 17.75; H126 2.13 5.35 16.07; H127 1.21 4.67 17.40; H128 2.94 5.09 17.63; H129 3.09 7.08 19.00; H130 2.53 10.62 19.88; H131 2.80 9.04 20.68; H132 3.91 9.61 19.43; O135 -0.60 11.65 18.07; O139 -2.43 9.50 18.90; C147 -0.09 9.85 20.34; H149 -0.54 8.02 18.90; H150 -0.08 7.76 17.91", "the surface after the step": "O11 -1.22 9.04 13.81; O14 3.43 10.55 14.15; Ti28 2.58 9.96 15.90; O38 3.96 8.94 16.50; O50 0.44 6.83 13.79; O71 -1.65 6.91 15.57; O89 1.39 8.76 15.29; Ti100 -0.38 8.23 15.15; O102 1.26 11.61 15.67; O112 3.45 11.65 16.77; O115 -0.78 9.46 16.53; Ru118 0.50 10.90 17.52; O135 -1.10 12.17 17.11; O139 -0.41 10.12 19.15; C147 1.48 11.99 18.59; H149 1.66 9.76 17.78"}}], "rates": {"about": "Rates are by transition-state theory, from each named method's energies on r²SCAN+rVV10's structures, with a value for each temperature. The spread is the range of the methods' logarithms. rev-vdW-DF2 and optB88-vdW are close kin, so their agreement shows little. Gases are ideal, with their translation, rigid rotation, symmetry number and spin. Calculated vibrations are r²SCAN+rVV10's harmonic ones, of the whole molecule and of the surface's light atoms that it engages. A small imaginary one counts as real, and any under 50 cm⁻¹ is raised to that. Every site is taken to cover 0.2 nm², to match the calculated one, to ignore its neighbours and to trap each molecule that strikes it while it's empty. Desorption follows from that by detailed balance. “At once” marks a constant over kT/h, about 10¹³ s⁻¹, where this theory fails and no spread is given. A reaction's rate is how fast an unreacted site is converted for good, if that were its only reaction. A product can fall back until its by-product leaves, or until a further step uses it up, which is assumed to take a second. Only the time that a site spends unreacted is counted, so a rate can exceed that step's. The rate includes the wait for a molecule, so it can't exceed the collisions, and methods that all reach that limit may still differ on the barrier. Tunnelling, other conformers and a weakly bound molecule's free gliding are left out, so the spread isn't the whole error. These are single steps on an ideal face, and not rates of growth.", "celsius": [150, 250, 350, 450], "log10_collisions_with_a_site_per_second": [5.3, 5.2, 5.2, 5.1], "the_whole_molecule": {"vibrations": "calculated", "entropy_of_adsorption_J_per_mol_K_at_250_C_and_1_bar": -81, "desorption": {"log10_rate_constant_per_second": {"r²SCAN+rVV10": ["at once", "at once", "at once", "at once"], "rev-vdW-DF2": ["at once", "at once", "at once", "at once"], "optB88-vdW": ["at once", "at once", "at once", 13.1], "HSE06-D3(BJ)": ["at once", "at once", "at once", 13.2]}}, "log10_share_of_sites_taken_if_it_did_not_react": {"r²SCAN+rVV10": [-8.0, -8.1, -8.1, -8.1], "rev-vdW-DF2": [-8.2, -8.2, -8.2, -8.2], "optB88-vdW": [-7.8, -7.9, -8.0, -8.0], "HSE06-D3(BJ)": [-7.9, -8.0, -8.0, -8.0], "spread": [0.4, 0.3, 0.2, 0.2]}}, "reactions": [{"equation": "Ru(acac)₂(CO)* + H₂ → RuH(acac)(CO)* + Hacac", "vibrations": "calculated", "over_its_transition_state_from_the_bound_molecule": {"log10_prefactor_per_second_at_250_C": 9.9, "arrhenius_activation_energy_eV_at_250_C": {"r²SCAN+rVV10": 0.85, "rev-vdW-DF2": 0.87, "optB88-vdW": 0.96, "HSE06-D3(BJ)": 0.83}, "log10_rate_constant_per_second": {"r²SCAN+rVV10": [-0.2, 1.8, 3.1, 4.0], "rev-vdW-DF2": [-0.4, 1.6, 2.9, 3.9], "optB88-vdW": [-1.5, 0.7, 2.2, 3.2], "HSE06-D3(BJ)": [0.1, 2.0, 3.2, 4.1], "spread": [1.6, 1.3, 1.0, 0.9]}}, "log10_reverse_rate_constant_per_second": {"r²SCAN+rVV10": ["at once", "at once", "at once", "at once"], "rev-vdW-DF2": ["at once", "at once", "at once", "at once"], "optB88-vdW": ["at once", "at once", "at once", "at once"], "HSE06-D3(BJ)": ["at once", "at once", "at once", "at once"]}, "desorption_of_its_by_product": "at once", "log10_chance_that_a_colliding_molecule_reacts_before_it_leaves": {"r²SCAN+rVV10": [-14.6, -12.5, -11.0, -9.9], "rev-vdW-DF2": [-14.7, -12.5, -11.0, -9.9], "optB88-vdW": [-15.7, -13.3, -11.7, -10.5], "HSE06-D3(BJ)": [-14.2, -12.2, -10.7, -9.7], "spread": [1.5, 1.1, 1.0, 0.8]}, "log10_rate_per_site_per_second": {"r²SCAN+rVV10": [-9.4, -7.2, -5.8, -4.7], "rev-vdW-DF2": [-9.4, -7.3, -5.9, -4.8], "optB88-vdW": [-10.4, -8.1, -6.5, -5.3], "HSE06-D3(BJ)": [-9.0, -6.9, -5.5, -4.5], "spread": [1.4, 1.2, 1.0, 0.8]}}]}, "notes_on_the_results": {"doubts": ["This is one patch of 1.5 nm² of one glass, whose sites differ from each other and from other patches'. It has a hollow about 5 Å deep. In r²SCAN+rVV10 its three water molecules gain 1.35, 1.05 and 0.44 eV in turn, so the last is too weakly bound to stay even in moist air, and the second would probably desorb in a hot, dry reactor.", "The fragment is taken as given. By r²SCAN+rVV10 at 250 °C and 10 Pa it forms at 10^-6.2 s⁻¹ for each site."]}, "run_times": ["r²SCAN+rVV10 relaxation, with the learned potential PET-MAD choosing the steps, 6 runs (135 to 150 atoms): 188 to 813 s each on 16 vCPUs (AMD EPYC, Intel Xeon).", "r²SCAN+rVV10 single point, with a search for lower electronic states, 9 runs (135 to 150 atoms): 119 to 871 s each on 16 vCPUs (AMD EPYC, Intel Xeon).", "r²SCAN+rVV10 relaxation of a molecule in the DFT code, with the learned potential PET-MAD choosing the steps, 2 runs (2 to 15 atoms): 13 to 131 s each on 8 vCPUs (AMD EPYC, Intel Xeon).", "r²SCAN+rVV10 single point of a molecule in the DFT code, with a search for lower electronic states, 2 runs (2 to 15 atoms): 18 to 113 s each on 8 vCPUs (AMD EPYC, Intel Xeon).", "search for the step's paths with the learned potential PET-MAD and D3(BJ) (150 atoms): 4,418 s on 16 vCPUs (AMD EPYC).", "first guesses at the step's saddles with the learned potential PET-MAD and D3(BJ) (150 atoms): 638 s on 16 vCPUs (AMD EPYC).", "searches for saddles and their ends with a learned potential, and not DFT, 3 runs (150 atoms): 23 to 387 s each on one shared H100.", "turning groups about their bonds, with no energies: 2 s on 4 vCPUs (Intel Xeon).", "checks of the proposed structures with the learned potential PET-MAD and D3(BJ) (150 atoms): 671 s on 8 vCPUs (Intel Xeon).", "r²SCAN+rVV10 search for saddles and their ends in the DFT code, with the learned potential PET-MAD choosing the steps (150 atoms): 1,399 s on 32 vCPUs (AMD EPYC).", "anneals by molecular dynamics, and relaxations with a learned potential, and not DFT (135 atoms): 42 s on one shared H100.", "rev-vdW-DF2 single point of a molecule in the DFT code, with a search for lower electronic states, 2 runs (2 to 15 atoms): 10 to 62 s each on 8 vCPUs (AMD EPYC, Intel Xeon).", "optB88-vdW single point of a molecule in the DFT code, with a search for lower electronic states, 2 runs (2 to 15 atoms): 10 to 63 s each on 8 vCPUs (AMD EPYC, Intel Xeon).", "HSE06-D3(BJ) single point of a molecule in the DFT code, with a search for lower electronic states, 2 runs (2 to 15 atoms): 9 to 166 s each on 8 vCPUs (AMD EPYC, Intel Xeon).", "rev-vdW-DF2 single point, with a search for lower electronic states (148 atoms): 349 s on 16 vCPUs (Intel Xeon).", "optB88-vdW single point, with a search for lower electronic states (148 atoms): 330 s on 16 vCPUs (Intel Xeon).", "HSE06-D3(BJ) single point, with a search for lower electronic states (148 atoms): 1,808 s on 16 vCPUs (Intel Xeon).", "rev-vdW-DF2 single points on 4 structures in the DFT code, with a search for lower electronic states (150 atoms): 978 s on 16 vCPUs (Intel Xeon).", "optB88-vdW single points on 4 structures in the DFT code, with a search for lower electronic states (150 atoms): 922 s on 16 vCPUs (Intel Xeon).", "HSE06-D3(BJ) single points on 4 structures in the DFT code, with a search for lower electronic states (150 atoms): 5,808 s on 16 vCPUs (Intel Xeon).", "r²SCAN+rVV10 force constants by finite differences in the DFT code, 7 runs (135 to 150 atoms): 127 to 2,101 s each on 16 vCPUs (AMD EPYC, Intel Xeon).", "r²SCAN+rVV10 force constants by finite differences in the DFT code, 2 runs (2 to 15 atoms): 25 to 612 s each on 8 vCPUs (AMD EPYC)."]}